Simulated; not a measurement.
{"formula": "NbVF6", "space_group": "Fm-3m", "property": "orbital make-up of the electronic states", "method": {"name": "r²SCAN+U (U = 1 eV on V), with Löwdin's projections of the states", "program": "our DFT code", "known_error": "In our tests on eleven compounds of Cr to Ni, VASP's U, which acts on other orbitals than our DFT code's, gave the d states 1 to 9 points more of the valence edge, in one made the lowest empty state another band's, and moved the d states' centre up by up to 0.4 eV and the anion's p down by up to 0.6 in the five where those were compared, while another choice of orbitals often changes a share by 10 to 60% of itself."}, "notes": ["Our DFT code projects the states on free atoms' orbitals, made orthogonal by Löwdin's method, and our own script averages over energy, so counts and shares are approximate.", "A shell's centre is the mean energy of the middle 80% of its filled states, over all its element's atoms, and its marks are the means around their 10% and 90% points. Its count includes its share of the bonds, so a formally empty shell has one too.", "What a shell has below the lowest energy that is counted, as in the 2s bands of N, O and F, is left out, so its count can be short.", "Energies are from the valence-band top, and states are counted down to −12 eV. A shell may have gaps between its marks, so its centre is a mean and needn't be a level. Weight in a distant band can pull a mark far out, and the centre too.", "The U lowers the filled states of the shell that it acts on and raises the empty ones, so these figures depend on its size.", "The shares of the highest filled and the lowest empty state are means over any states that are degenerate with them. Those within 0.3 eV can differ, since a flatter band nearby can outweigh that state.", "The rest of the states lies in shells that aren't named, such as most elements' outer s, or in no orbital, as between the atoms. Most metals' empty p shells aren't projected on, so their neighbours' counts and shares take in part of that weight.", "The remaining notes are on the crystal's structure and ground state.", "r²SCAN+U can choose the wrong magnetic order, or give one to a crystal that really has none."], "caution": "The crystal's structure or ground state is in some doubt; see the notes after the results.", "structure": {"cell": {"a": 8.072}, "sites": [["Nb", "4a", 0, 0, 0], ["V", "4b", 0.5, 0.5, 0.5], ["F", "24e", 0.2462, 0, 0]], "relaxed_in": "r²SCAN+U (U = 1 eV on V)", "starting_structure": "a calculated one from the Materials Cloud three-dimensional crystals database, as copied in the data set Massive Atomic Diversity"}, "values": {"filled_shells": {"Nb 4d": {"electrons_per_atom": 2.5, "centre_eV": -5.5, "lower_mark_eV": -9.2, "upper_mark_eV": -0.1}, "V 3d": {"electrons_per_atom": 3.3, "centre_eV": -1.47, "lower_mark_eV": -7.5, "upper_mark_eV": -0.6}, "F 2p": {"electrons_per_atom": 5.6, "centre_eV": -7.04, "lower_mark_eV": -8.6, "upper_mark_eV": -5.9}}, "shares_within_0.3_eV_of_the_valence_band_top_percent": {"Nb 4d": 75, "F 2p": 19, "V 3d": 1, "the rest": 5}, "shares_within_0.3_eV_of_the_conduction_band_bottom_percent": {"Nb 4d": 73, "F 2p": 18, "V 3d": 4, "the rest": 5}, "shares_of_the_highest_filled_state_percent": {"Nb 4d": 77, "F 2p": 21, "the rest": 2}, "shares_of_the_lowest_empty_state_percent": {"Nb 4d": 78, "F 2p": 17, "V 3d": 2, "the rest": 4}}, "ground_state": {"method": "r²SCAN+U", "program": "our DFT code", "energy_above_hull_meV_per_atom": 11, "magnetic_order": "antiferromagnetic"}, "notes_on_the_results": {"notes": ["The remaining notes are on the crystal's structure and ground state.", "Another structure of this formula, one from the Materials Project in space group R-3, lies 5 meV per atom below the crystal.", "In its magnetic order, a distortion strains the crystal by up to 0.7% and shifts atoms by up to 0.03 Å, which is averaged out in the structure that is given.", "The crystal has moments on Nb, which has no U, and in our tests on such compounds the gap in r²SCAN+U was typically a third of HSE06's."]}, "run_times": {"this_property": ["Our DFT code, r²SCAN+U single point with density of states (16 atoms, 100 k-points, 700-point k-mesh for the density of states, spin-polarised): 30 s on 16 vCPUs (AMD EPYC)."]}}